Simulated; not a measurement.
{"formula": "InOF", "space_group": "Pbcm", "property": "Bader charges", "method": {"name": "r²SCAN, with Bader's analysis of the density", "program": "our DFT code", "known_error": "In our tests on over 100 crystals, our DFT code's and VASP's mean charges of an element differed by 0.01 e in the median, and by about 0.3 e at most, in perchlorates, where our DFT code's match a calculation with all the electrons."}, "notes": ["A Bader charge is not an oxidation state: in a salt it's usually smaller, and in an alloy it also counts how the atoms share the space.", "Our own script averages the atoms' charges, and gives any maximum of the density on a bond between two like atoms of a non-metal or metalloid to those atoms.", "The remaining notes are on the crystal's structure and ground state.", "The gap of an oxide of Zn, Cd, In or tetravalent Sn in r²SCAN is often half the real one."], "caution": "The crystal's structure or ground state is in some doubt; see the notes after the results.", "structure": {"cell": {"a": 5.034, "b": 5.412, "c": 5.533}, "sites": [["In", "4d", 0.1862, 0.0223, 0.25], ["O", "4c", 0.9648, 0.25, 0], ["F", "4d", 0.433, 0.364, 0.25]], "relaxed_in": "r²SCAN", "starting_structure": "a calculated one from the Alexandria database"}, "values": {"mean_charges_e": {"In": 2.06, "O": -1.28, "F": -0.78}, "mean_basin_volumes_Å3": {"In": 11.7, "O": 12.4, "F": 13.6}}, "ground_state": {"method": "r²SCAN", "program": "our DFT code", "energy_above_hull_meV_per_atom": 37, "magnetic_order": "none"}, "notes_on_the_results": {"notes": ["The remaining notes are on the crystal's structure and ground state.", "The crystal lies 37 meV per atom above another structure of this formula, one from the Materials Project in space group Fddd."]}, "run_times": {"this_property": ["Our DFT code, r²SCAN single point with Bader charges (12 atoms, 250 k-points): 18 s on 4 vCPUs (Intel Xeon)."]}}